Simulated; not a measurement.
{"case": "O as an interstitial at the interface of PtSi(110) on Si₀.₅Ge₀.₅(111)", "method": "The results below are calculated by density functional theory, and not measured. Each follows the name of its functional. The learned potential PET-MAD relaxed 360 starting structures. From its lowest, the roomiest holes and displacements of the best, r²SCAN in our DFT code (PAW, 500 eV, Gaussian smearing of 0.1 eV) relaxed 29 to 0.02 eV/Å on a shifted 3×2 k-mesh, and gave the listed sites' values on 6×4. The slab has a dipole correction. Its two ends are held, at the distance that PET-MAD's relaxation or else the clean cell gave, unless r²SCAN's stress across it was over 0.3 GPa and so reset that. HSE06, also in our DFT code, ran on the whole cell at r²SCAN's structures. Its value is its difference from r²SCAN on 3×2, added to r²SCAN's. Taking that on 2×1 instead moves the energies and shifts that are given by up to 0.06 eV. For 3 of HSE06's sites our DFT code warned that a state with a gap or unpaired electrons might lie lower, which wasn't pursued. Band edges are the bulk crystal's in the same functional, placed in the cell by the potential at its atoms. For the lower density, only each region's lowest site, and any undistorted rival of a distorted one, were relaxed again by r²SCAN in a wider cell, with spin where they had it and values on 3×3. The meshes leave a change of under about 0.03 eV between the densities unresolved. A site has spin only where a moment is given. Nothing has spin–orbit coupling.", "check_against_measurements": "This method failed its check against measurements: r²SCAN missed 14 segregation and partition energies at silicides and germanides by 0.46 eV (root mean square), against 0.28 eV for guessing zero, though nearly all of those rest on one study each and about half weren't at equilibrium. Its shifts at the lowest site missed 22 measured changes in the effective barrier, mostly at unknown densities of dopant, by 0.26 eV, against 0.29 eV for guessing no change, and had the right sign for only 11 of the 15 that were 0.1 eV or more. No measurement tested the segregation energy from the semiconductor's interior, which site is lowest, the barriers themselves, or any value in HSE06 or at the lower density.", "numerical_checks": "In 24 cases at contacts, r²SCAN single points in VASP came within 0.08 eV of our DFT code's for one segregation energy each and any shift, and a finer k-mesh moved those by up to 0.04 eV. A longer search found no lower site for that energy but for a form of Se in Si that only a dense sheet can take. A slab thinner by a fifth moved four dopants' energies at one contact by up to 0.07 eV from the semiconductor's interior and 0.13 eV from the metal's.", "limits": "This is one ordered interface at 0 K, with one dopant atom in each cell. It has no steps, dislocations, vacancies, clusters or second phases, which can dominate a real sample, and nothing tests whether so much of the dopant would dissolve.", "interface": "Calculated figures here are r²SCAN's, unless another method is named. PtSi (MnP type, space group Pnma, with a = 5.61, b = 3.61 and c = 5.95 Å before straining) is laid with its (110) face on Si₀.₅Ge₀.₅(111), and its [0 0 1] direction along the semiconductor's [0 1 −1]. The semiconductor has r²SCAN's own lattice, and the contact is strained to fit it, by −1.0% along that direction and +1.8% across it. This orientation was picked because it fits a small cell, and needn't be the one in which a real film grows. The SiGe is an ordered stand-in for the random alloy, in which every atom has two Si and two Ge neighbours. The Si₀.₅Ge₀.₅ ends in a plane of 3 Ge and 3 Si. The next plane has 3 Si, and the one over it 2 Pt and 1 Si. At the interface, 3 Si lie off the contact's own sites, and are counted with it. The bonds from the semiconductor to the contact, up to 1.2 times the sum of the covalent radii, are 2 Ge–Si of 2.42 to 2.43 Å, 2 Si–Si of 2.32 to 2.33 Å, 1 Si–Pt of 2.40 Å and 1 Ge–Pt of 2.54 Å. The slab has 30 Å of the semiconductor under 16 Å of the contact. The contact's far face is held on the strained crystal's sites, and is bare. Hydrogen closes every bond of the semiconductor's far face. In r²SCAN the Fermi level lies in or close to the valence band, so carriers bend the bands, by 0.10 eV between a depth of 8 Å and where the barrier is read. The learned potential PET-MAD searched over where each crystal ends and how the two lie, with single atoms of Pt and Si added or removed, and r²SCAN relaxed 10 of its lowest structures. The lowest of those was taken. Short anneals with that potential then found no lower arrangement of the same atoms. The search may have missed a lower structure, and kept only abrupt ones, so any mixing or further reaction of the two crystals is left out. The structure wasn't compared with a measured one.", "definitions": "The segregation energy is that of the cell with O on the lowest site found at the interface, less that with it on the lowest found in one side's interior, both as an interstitial. It is negative where the dopant prefers the interface, which reaches from about 3.2 Å under the boundary to 3.7 Å over it. The boundary is the height at which Si₀.₅Ge₀.₅, below, meets PtSi. The energies in sites count from that lowest site at the interface. Every cell is neutral and has one dopant, so in an interior too the dopants form a sheet. Its carriers can pass to the other side, 1 to 2 nm away, so that reference isn't a bulk crystal's at a set Fermi level. The shift is the doped cell's barrier for electrons less the clean cell's, from the electrostatic potential at the deep atoms of each side, so that it includes any band bending in the first 1 to 2 nm. The barrier for holes changes by as much the other way. A barrier lies between the Fermi level and a band edge of bulk Si₀.₅Ge₀.₅, and is negative where the Fermi level is in that band. O was also tried in place of Ge, Pt or Si, with DFT only where the potential put that near the lowest. Sites that replace different atoms are compared at the chemical potentials that the crystals Si, Ge and PtSi set.", "warnings": ["Some of these results are doubtful; see the notes after them."], "dopant_density_in_1e14_per_cm2": 1.25, "segregation_energy_eV": {"from the interior of Si₀.₅Ge₀.₅": {"r2SCAN": -1.05, "HSE06": -0.99}, "from the interior of PtSi": {"r2SCAN": -3.16, "HSE06": -3.34}}, "electron_barrier_shift_eV": {"r2SCAN": -0.02, "HSE06": -0.12}, "lowest_site_at_the_interface": {"relaxed_in": "r2SCAN", "place": "the interface", "sort": "as an interstitial", "height_over_the_boundary_A": 1.2, "neighbours": "2 Si at 1.65 to 1.69 Å", "largest_move_of_another_atom_A": 2.0}, "partition_energy_eV": {"inside PtSi less inside Si₀.₅Ge₀.₅": {"r2SCAN": 2.11, "HSE06": 2.35}}, "barriers_eV": {"r2SCAN": {"clean": {"for electrons": 0.67, "for holes": -0.08}, "doped": {"for electrons": 0.65, "for holes": -0.06}}, "HSE06": {"clean": {"for electrons": 0.99, "for holes": -0.07}, "doped": {"for electrons": 0.87, "for holes": 0.05}}}, "at_a_lower_density_in_r2SCAN": {"dopant_density_in_1e14_per_cm2": 0.63, "segregation_energy_eV": {"from the interior of Si₀.₅Ge₀.₅": -0.94, "from the interior of PtSi": -3.16}, "electron_barrier_shift_eV": 0.0, "neighbours_at_the_interface": "2 Si at 1.65 to 1.69 Å"}, "over_all_sorts_of_site_in_r2SCAN": {"lowest_sort": {"at the interface": "as an interstitial", "inside Si₀.₅Ge₀.₅": "as an interstitial", "inside PtSi": "in place of Pt"}, "segregation_energy_eV": {"from the interior of Si₀.₅Ge₀.₅": -1.05, "from the interior of PtSi": -1.48}, "electron_barrier_shift_eV": -0.02}, "sites": [{"relaxed_in": "r2SCAN", "place": "the interior of Si₀.₅Ge₀.₅", "sort": "as an interstitial", "height_over_the_boundary_A": -15.9, "neighbours": "2 Si at 1.61 Å", "counts_as_the_interface": false, "energy_eV": {"r2SCAN": 1.05, "HSE06": 0.99}}, {"relaxed_in": "r2SCAN", "place": "the interface", "sort": "as an interstitial", "height_over_the_boundary_A": -3.0, "neighbours": "2 Si at 1.62 to 1.63 Å", "counts_as_the_interface": true, "energy_eV": {"r2SCAN": 0.7}, "electron_barrier_shift_eV": {"r2SCAN": 0.01}}, {"relaxed_in": "r2SCAN", "place": "the interface", "sort": "as an interstitial", "height_over_the_boundary_A": 1.2, "neighbours": "2 Si at 1.64 Å", "counts_as_the_interface": true, "energy_eV": {"r2SCAN": 0.6}, "electron_barrier_shift_eV": {"r2SCAN": -0.01}}, {"relaxed_in": "r2SCAN", "place": "the interface", "sort": "as an interstitial", "height_over_the_boundary_A": 1.2, "neighbours": "2 Si at 1.65 to 1.69 Å", "largest_move_of_another_atom_A": 2.0, "counts_as_the_interface": true, "energy_eV": {"r2SCAN": 0.0, "HSE06": 0.0}, "electron_barrier_shift_eV": {"r2SCAN": -0.02, "HSE06": -0.12}}, {"relaxed_in": "r2SCAN", "place": "the interface", "sort": "as an interstitial", "height_over_the_boundary_A": 1.3, "neighbours": "3 Si at 1.76 to 1.84 Å", "largest_move_of_another_atom_A": 0.9, "counts_as_the_interface": true, "energy_eV": {"r2SCAN": 0.36}, "electron_barrier_shift_eV": {"r2SCAN": -0.02}}, {"relaxed_in": "r2SCAN", "place": "the interior of PtSi", "sort": "as an interstitial", "height_over_the_boundary_A": 6.7, "neighbours": "2 Si at 1.65 to 1.68 Å and 1 Pt at 2.17 Å", "counts_as_the_interface": false, "energy_eV": {"r2SCAN": 3.16, "HSE06": 3.34}}, {"relaxed_in": "r2SCAN", "place": "the interior of PtSi", "sort": "in place of Pt", "height_over_the_boundary_A": 7.5, "neighbours": "3 Si at 1.76 to 1.79 Å", "replaces_atom": 186, "moved_off_that_site_A": 1.2, "counts_as_the_interface": false, "energy_eV": {"r2SCAN": 1.48}}, {"relaxed_in": "r2SCAN", "place": "the interior of PtSi", "sort": "in place of Pt", "height_over_the_boundary_A": 7.5, "neighbours": "3 Si at 1.75 to 1.78 Å", "replaces_atom": 156, "moved_off_that_site_A": 1.2, "counts_as_the_interface": false, "energy_eV": {"r2SCAN": 1.57}}, {"relaxed_in": "r2SCAN", "place": "the interior of PtSi", "sort": "as an interstitial", "height_over_the_boundary_A": 8.0, "neighbours": "2 Si at 1.65 to 1.70 Å and 1 Pt at 2.14 Å", "counts_as_the_interface": false, "energy_eV": {"r2SCAN": 3.17}}], "change_in_an_electrons_potential_energy": {"about": "In r²SCAN, with the dopant on that lowest site: the median over the other atoms in slices of 4 Å, against the deep atoms of Si₀.₅Ge₀.₅.", "height_over_the_boundary_A": [-30, -26, -22, -18, -14, -10, -6, -2, 2, 6, 10, 14, 16], "eV": [0.0, 0.0, 0.0, 0.0, -0.01, -0.02, -0.06, -0.1, -0.19, 0.01, 0.02, 0.02, 0.02]}, "structures": {"about": "Cartesian positions in Å, both relaxed in r²SCAN. The doped one has the lowest site at the interface, and began from PET-MAD's relaxed structure. Atoms count from 1.", "cell": [[0.0, 6.7959, 0.0], [-11.7709, 0.0, 0.0], [0.0, 0.0, 61.7475]], "boundary_z": 38.76, "held_atoms": [1, 2, 3, 4, 13, 14, 15, 16, 25, 26, 27, 28, 37, 38, 39, 40, 41, 42, 176, 177, 178, 179, 180, 181, 182, 206, 207, 208, 209, 210, 211, 212], "clean": ["Si -7.854 4.576 8.062", "Ge -5.893 3.409 8.769", "Ge -5.893 1.084 8.037", "Si -7.854 6.786 8.863", "Si -7.854 0.024 11.219", "Ge -5.892 5.671 11.993", "Ge -5.892 3.356 11.210", "Si -7.854 2.242 12.037", "Si -7.854 2.278 14.404", "Ge -5.892 1.140 15.196", "Ge -5.892 5.618 14.432", "Si -7.854 4.494 15.240", "Si -3.931 4.576 8.062", "Ge -1.969 3.409 8.769", "Ge -1.969 1.083 8.037", "Si -3.931 6.786 8.863", "Si -3.931 0.023 11.219", "Ge -1.969 5.671 11.993", "Ge -1.969 3.355 11.210", "Si -3.930 2.242 12.037", "Si -3.930 2.278 14.404", "Ge -1.968 1.140 15.195", "Ge -1.968 5.618 14.432", "Si -3.930 4.493 15.240", "Si -0.007 4.576 8.062", "Ge -9.816 3.409 8.769", "Ge -9.816 1.084 8.037", "Si -0.007 6.786 8.863", "Si -0.007 0.023 11.219", "Ge -9.816 5.671 11.993", "Ge -9.816 3.356 11.210", "Si -0.007 2.242 12.037", "Si -0.007 2.278 14.404", "Ge -9.816 1.140 15.196", "Ge -9.816 5.619 14.432", "Si -0.007 4.494 15.240", "H -7.854 4.641 6.569", "H -5.893 1.019 6.500", "H -3.931 4.641 6.569", "H -1.969 1.018 6.500", "H -0.007 4.641 6.569", "H -9.816 1.019 6.500", "Si -7.854 4.532 17.609", "Ge -5.892 3.398 18.405", "Ge -5.892 1.085 17.635", "Si -7.854 6.752 18.439", "Si -7.854 -0.005 20.809", "Ge -5.891 5.659 21.606", "Ge -5.892 3.343 20.844", "Si -7.854 2.213 21.645", "Si -7.854 2.254 24.016", "Ge -5.893 1.121 24.814", "Ge -5.891 5.604 24.044", "Si -7.854 4.477 24.842", "Si -7.853 4.523 27.211", "Ge -5.899 3.386 28.009", "Ge -5.894 1.068 27.252", "Si -7.849 6.736 28.068", "Si -7.845 -0.014 30.446", "Ge -5.898 5.631 31.263", "Ge -5.906 3.335 30.444", "Si -7.850 2.208 31.285", "Si -3.930 4.532 17.609", "Ge -1.968 3.398 18.405", "Ge -1.968 1.084 17.634", "Si -3.930 6.751 18.438", "Si -3.929 -0.006 20.808", "Ge -1.968 5.657 21.607", "Ge -1.968 3.342 20.843", "Si -3.930 2.211 21.644", "Si -3.929 2.250 24.014", "Ge -1.968 1.116 24.816", "Ge -1.967 5.600 24.045", "Si -3.930 4.470 24.843", "Si -3.931 4.507 27.212", "Ge -1.967 3.374 28.006", "Ge -1.969 1.056 27.255", "Si -3.938 6.723 28.051", "Si -3.944 6.757 30.421", "Ge -1.980 5.621 31.206", "Ge -1.966 3.311 30.440", "Si -3.949 2.193 31.212", "Si -0.006 4.532 17.608", "Ge -9.816 3.399 18.405", "Ge -9.816 1.085 17.635", "Si -0.007 6.751 18.438", "Si -0.007 -0.006 20.808", "Ge -9.816 5.660 21.607", "Ge -9.816 3.343 20.844", "Si -0.006 2.211 21.646", "Si -0.006 2.249 24.017", "Ge -9.814 1.121 24.821", "Ge -9.816 5.605 24.045", "Si -0.004 4.470 24.844", "Si -0.003 4.507 27.214", "Ge -9.806 3.387 28.016", "Ge -9.813 1.067 27.263", "Si -0.004 6.722 28.055", "Si -0.003 6.757 30.427", "Ge -9.801 5.650 31.246", "Ge -9.798 3.339 30.454", "Si -11.755 2.190 31.221", "Si -7.850 2.257 33.671", "Ge -5.890 1.097 34.445", "Ge -5.905 5.563 33.723", "Si -7.873 4.464 34.576", "Si -7.914 4.539 36.992", "Ge -5.956 3.350 37.745", "Ge -5.921 1.030 36.895", "Si -7.843 6.758 37.891", "Si -3.959 2.225 33.565", "Ge -1.970 1.114 34.252", "Ge -1.990 5.553 33.642", "Si -3.939 4.395 34.492", "Si -3.932 4.398 36.889", "Ge -1.902 3.322 37.628", "Ge -1.961 1.072 36.637", "Si -3.877 6.669 37.469", "Si -11.741 2.234 33.576", "Ge -9.799 1.128 34.488", "Ge -9.799 5.607 33.693", "Si -0.001 4.449 34.399", "Si -0.008 4.486 36.742", "Ge -9.905 3.436 37.810", "Ge -9.781 1.110 36.959", "Si -0.038 6.722 37.483", "Pt -7.755 0.448 40.244", "Pt -10.556 3.574 40.267", "Si -6.250 2.445 39.964", "Si -9.883 1.358 40.743", "Si -0.754 0.326 39.660", "Pt -11.280 6.346 41.619", "Pt -8.204 2.859 41.761", "Pt -7.699 5.222 43.199", "Pt -10.613 1.952 43.205", "Si -7.028 1.000 42.718", "Si -9.966 6.095 43.669", "Si -0.170 3.830 42.171", "Si -9.011 5.330 40.990", "Si -8.962 3.426 44.146", "Si -1.027 2.683 39.804", "Si -4.226 1.508 40.842", "Si -3.055 6.623 39.643", "Pt -5.420 6.186 41.921", "Pt -2.454 2.870 41.784", "Pt -1.792 5.309 43.193", "Pt -4.739 1.972 43.246", "Si -1.153 0.999 42.650", "Si -4.054 6.104 43.799", "Si -5.930 3.814 42.037", "Si -3.398 5.009 41.252", "Si -3.075 3.454 44.205", "Pt -11.274 4.296 44.752", "Pt -8.361 0.800 44.724", "Pt -7.684 3.235 46.229", "Pt -10.638 6.717 46.215", "Si -7.031 5.805 45.659", "Si -9.972 4.111 46.779", "Si -0.159 1.723 45.207", "Pt -11.282 2.304 47.784", "Pt -8.352 5.669 47.686", "Pt -7.688 1.251 49.242", "Pt -10.631 4.773 49.236", "Si -7.029 3.868 48.692", "Si -9.972 2.131 49.801", "Si -0.178 6.551 48.251", "Si -9.008 1.433 47.203", "Pt -11.297 0.341 50.817", "Pt -8.349 3.678 50.706", "Pt -7.732 6.082 52.184", "Pt -10.649 2.753 52.195", "Si -7.046 1.884 51.743", "Si -10.035 0.145 52.968", "Si -0.156 4.613 51.324", "Si -9.042 6.282 50.208", "Pt -11.305 5.133 53.736", "Pt -8.362 1.652 53.694", "Pt -7.699 4.046 55.206", "Pt -10.642 0.730 55.248", "Si -7.050 6.643 54.684", "Si -0.183 2.535 54.258", "Si -9.011 4.249 53.172", "Pt -5.366 4.285 44.810", "Pt -2.452 0.822 44.763", "Pt -1.763 3.233 46.230", "Pt -4.768 6.756 46.216", "Si -1.122 5.810 45.688", "Si -4.068 4.094 46.810", "Si -6.085 1.747 45.236", "Pt -5.401 2.305 47.809", "Pt -2.479 5.678 47.696", "Pt -1.798 1.253 49.238", "Pt -4.749 4.767 49.237", "Si -1.133 3.873 48.690", "Si -4.081 2.125 49.811", "Si -6.065 6.549 48.261", "Si -3.110 1.440 47.202", "Pt -5.411 0.345 50.816", "Pt -2.456 3.672 50.703", "Pt -1.849 6.078 52.180", "Pt -4.766 2.759 52.197", "Si -1.157 1.880 51.747", "Si -4.148 0.144 52.966", "Si -6.045 4.616 51.324", "Si -3.156 6.281 50.203", "Pt -5.419 5.133 53.736", "Pt -2.477 1.652 53.694", "Pt -1.814 4.046 55.206", "Pt -4.756 0.730 55.248", "Si -1.165 6.643 54.684", "Si -6.068 2.535 54.258", "Si -3.125 4.249 53.172"], "doped": ["Si -7.854 4.576 8.050", "Ge -5.893 3.409 8.757", "Ge -5.892 1.084 8.026", "Si -7.854 6.786 8.851", "Si -7.887 0.024 11.206", "Ge -5.929 5.672 11.978", "Ge -5.928 3.357 11.196", "Si -7.894 2.243 12.022", "Si -7.920 2.279 14.387", "Ge -5.962 1.142 15.177", "Ge -5.960 5.620 14.415", "Si -7.925 4.495 15.221", "Si -3.931 4.576 8.050", "Ge -1.969 3.409 8.757", "Ge -1.969 1.083 8.025", "Si -3.931 6.786 8.851", "Si -3.964 0.024 11.206", "Ge -2.006 5.672 11.978", "Ge -2.004 3.356 11.196", "Si -3.970 2.243 12.022", "Si -3.996 2.279 14.387", "Ge -2.038 1.142 15.177", "Ge -2.036 5.620 14.415", "Si -4.002 4.495 15.221", "Si -0.007 4.576 8.050", "Ge -9.816 3.409 8.757", "Ge -9.816 1.084 8.026", "Si -0.007 6.786 8.851", "Si -0.040 0.024 11.206", "Ge -9.853 5.672 11.978", "Ge -9.851 3.357 11.196", "Si -0.046 2.243 12.022", "Si -0.072 2.279 14.387", "Ge -9.885 1.142 15.177", "Ge -9.883 5.620 14.415", "Si -0.078 4.495 15.221", "H -7.854 4.641 6.557", "H -5.893 1.019 6.488", "H -3.931 4.641 6.557", "H -1.969 1.018 6.488", "H -0.007 4.641 6.557", "H -9.816 1.019 6.488", "Si -7.952 4.534 17.588", "Ge -5.994 3.400 18.383", "Ge -5.993 1.087 17.614", "Si -7.958 6.754 18.417", "Si -7.984 -0.003 20.785", "Ge -6.027 5.660 21.582", "Ge -6.025 3.345 20.820", "Si -7.991 2.215 21.620", "Si -8.018 2.254 23.990", "Ge -6.059 1.123 24.785", "Ge -6.057 5.605 24.018", "Si -8.024 4.476 24.816", "Si -8.052 4.518 27.184", "Ge -6.096 3.384 27.977", "Ge -6.089 1.067 27.221", "Si -8.048 6.733 28.031", "Si -8.071 -0.021 30.405", "Ge -6.115 5.626 31.213", "Ge -6.131 3.328 30.410", "Si -8.107 2.212 31.209", "Si -4.028 4.534 17.589", "Ge -2.070 3.400 18.383", "Ge -2.069 1.086 17.615", "Si -4.035 6.754 18.416", "Si -4.062 -0.003 20.784", "Ge -2.104 5.661 21.580", "Ge -2.101 3.344 20.820", "Si -4.067 2.215 21.619", "Si -4.093 2.254 23.988", "Ge -2.136 1.121 24.787", "Ge -2.135 5.605 24.016", "Si -4.100 4.474 24.818", "Si -4.126 4.513 27.187", "Ge -2.165 3.381 27.977", "Ge -2.166 1.063 27.224", "Si -4.134 6.731 28.025", "Si -4.160 6.769 30.397", "Ge -2.208 5.629 31.192", "Ge -2.192 3.322 30.411", "Si -4.166 2.208 31.194", "Si -0.105 4.534 17.588", "Ge -9.918 3.401 18.383", "Ge -9.916 1.086 17.615", "Si -0.111 6.753 18.416", "Si -0.138 -0.004 20.784", "Ge -9.950 5.661 21.581", "Ge -9.948 3.345 20.820", "Si -0.143 2.214 21.620", "Si -0.169 2.252 23.989", "Ge -9.982 1.121 24.792", "Ge -9.981 5.606 24.017", "Si -0.177 4.474 24.810", "Si -0.204 4.514 27.175", "Ge -10.020 3.388 27.977", "Ge -10.011 1.066 27.232", "Si -0.209 6.726 28.023", "Si -0.234 6.760 30.393", "Ge -10.036 5.649 31.197", "Ge -10.056 3.338 30.411", "Si -12.007 2.182 31.212", "Si -8.151 2.266 33.574", "Ge -6.179 1.127 34.264", "Ge -6.138 5.562 33.666", "Si -8.123 4.467 34.480", "Si -8.175 4.535 36.872", "Ge -6.228 3.348 37.615", "Ge -6.270 1.068 36.658", "Si -8.113 6.748 37.749", "Si -4.192 2.252 33.553", "Ge -2.255 1.098 34.333", "Ge -2.234 5.562 33.634", "Si -4.175 4.423 34.514", "Si -4.172 4.432 36.943", "Ge -2.114 3.317 37.686", "Ge -2.281 1.057 36.755", "Si -4.311 6.742 37.469", "Si -12.027 2.212 33.579", "Ge -10.071 1.113 34.454", "Ge -10.059 5.603 33.637", "Si -0.251 4.435 34.367", "Si -0.251 4.450 36.703", "Ge -10.125 3.420 37.748", "Ge -10.094 1.087 36.927", "Si -0.330 6.653 37.499", "Pt -7.647 0.299 40.088", "Pt -10.594 3.475 40.224", "Si -6.501 2.554 39.871", "Si -9.850 1.282 40.704", "Si -0.896 0.110 39.748", "Pt -11.236 6.341 41.602", "Pt -8.190 2.724 41.746", "Pt -7.692 5.255 42.958", "Pt -10.527 1.869 43.304", "Si -6.950 0.876 42.736", "Si -9.903 6.104 43.649", "Si -0.072 3.768 42.224", "Si -9.070 5.282 40.878", "Si -8.913 3.483 44.078", "Si -1.075 2.538 39.778", "Si -4.297 1.987 40.838", "Si -5.206 7.032 39.608", "Pt -5.269 5.938 41.692", "Pt -2.377 2.908 41.765", "Pt -1.724 5.308 43.193", "Pt -4.714 1.875 43.272", "Si -1.078 1.022 42.713", "Si -4.014 6.195 43.719", "Si -5.939 3.655 42.032", "Si -3.077 5.186 41.179", "Si -3.067 3.464 44.180", "Pt -11.214 4.327 44.691", "Pt -8.284 0.707 44.803", "Pt -7.635 3.316 46.099", "Pt -10.592 6.657 46.293", "Si -6.964 5.775 45.750", "Si -9.917 4.136 46.747", "Si -0.116 1.693 45.264", "Pt -11.245 2.352 47.708", "Pt -8.314 5.610 47.792", "Pt -7.659 1.316 49.130", "Pt -10.599 4.732 49.320", "Si -6.994 3.831 48.745", "Si -9.952 2.155 49.760", "Si -0.144 6.520 48.303", "Si -8.963 1.485 47.122", "Pt -11.281 0.373 50.754", "Pt -8.319 3.623 50.772", "Pt -7.721 6.101 52.156", "Pt -10.645 2.727 52.215", "Si -7.022 1.840 51.758", "Si -10.035 0.147 52.960", "Si -0.151 4.601 51.354", "Si -9.004 6.327 50.179", "Pt -11.305 5.133 53.736", "Pt -8.362 1.652 53.694", "Pt -7.699 4.046 55.206", "Pt -10.642 0.730 55.248", "Si -7.050 6.643 54.684", "Si -0.183 2.535 54.258", "Si -9.011 4.249 53.172", "Pt -5.331 4.372 44.654", "Pt -2.412 0.795 44.814", "Pt -1.730 3.284 46.163", "Pt -4.696 6.671 46.332", "Si -1.079 5.796 45.736", "Si -4.049 4.158 46.717", "Si -6.034 1.697 45.280", "Pt -5.365 2.382 47.685", "Pt -2.428 5.609 47.781", "Pt -1.770 1.293 49.166", "Pt -4.721 4.702 49.320", "Si -1.095 3.836 48.740", "Si -4.073 2.153 49.757", "Si -6.035 6.514 48.319", "Si -3.088 1.479 47.170", "Pt -5.400 0.371 50.737", "Pt -2.431 3.628 50.758", "Pt -1.839 6.097 52.155", "Pt -4.756 2.728 52.216", "Si -1.140 1.849 51.759", "Si -4.153 0.150 52.953", "Si -6.040 4.599 51.361", "Si -3.131 6.302 50.178", "Pt -5.419 5.133 53.736", "Pt -2.477 1.652 53.694", "Pt -1.814 4.046 55.206", "Pt -4.756 0.730 55.248", "Si -1.165 6.643 54.684", "Si -6.068 2.535 54.258", "Si -3.125 4.249 53.172", "O -2.324 6.023 39.975"]}, "notes_on_the_results": {"warnings": ["In r²SCAN the Fermi level of the clean and doped cells lies at or past a band edge of Si₀.₅Ge₀.₅. Carriers then limit the shift, which depends on the method's gap and the slab's thickness.", "In HSE06 the Fermi level of the clean cell lies at or past a band edge of Si₀.₅Ge₀.₅. Carriers then limit the shift, which depends on the method's gap and the slab's thickness.", "Inside PtSi, r²SCAN puts O 1.68 eV lower in place of Pt, so the main value from there isn't counted from its lowest site."]}, "run_times": ["r²SCAN relaxation in our DFT code, 40 runs (212 to 213 atoms): 387 to 2,207 s each on 16 vCPUs (AMD EPYC, Intel Xeon).", "search of the dopant's sites with the learned potential PET-MAD (212 atoms): 1,669 s on 16 vCPUs (AMD EPYC).", "r²SCAN single point in our DFT code, 11 runs (2 to 213 atoms): 5 to 595 s each on 16 vCPUs (AMD EPYC).", "r²SCAN single point in our DFT code, 11 runs (212 to 213 atoms): 301 to 713 s each on 32 vCPUs (AMD EPYC).", "run in our DFT code that needed a larger machine (213 atoms): 676 s on 16 vCPUs (AMD EPYC).", "HSE06 single point in our DFT code, 4 runs (212 to 213 atoms): 450 to 753 s each on 60 vCPUs (Intel Xeon).", "HSE06 single point in our DFT code, 4 runs (212 to 213 atoms): 141 to 177 s each on 32 vCPUs (AMD EPYC).", "r²SCAN relaxation in our DFT code, 4 runs (424 to 425 atoms): 527 to 1,646 s each on 32 vCPUs (AMD EPYC).", "r²SCAN single point in our DFT code, 4 runs (424 to 425 atoms): 284 to 1,022 s each on 60 vCPUs (AMD EPYC, Intel Xeon).", "r²SCAN band edges of a bulk crystal in our DFT code, 2 runs (4 atoms): 8 to 9 s each on 16 vCPUs (AMD EPYC).", "HSE06 band edges of a bulk crystal in our DFT code (4 atoms): 20 s on 16 vCPUs (AMD EPYC)."]}